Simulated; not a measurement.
{"formula": "SrLa5As6", "space_group": "C2/m", "property": "plasma frequency and Fermi velocity", "method": {"name": "r²SCAN+rVV10", "program": "The DFT code and BoltzTraP2 26.3.1", "known_error": "In our tests on 28 metals, its plasma frequencies missed the measured ones by 13% in the median and were mostly too high, most of all in the magnets Fe and FeSn, at 1.7 and 2.6 times the measured."}, "notes": ["BoltzTraP2 interpolated the bands from 464 irreducible k-points. The sums over the Fermi surface are at 300 K, without spin–orbit coupling. The plasma frequency is Drude's, unscreened. All electrons are taken to have one mean free path λ, which isn't calculated. Correlations that make electrons heavier are left out."], "structure": {"cell": {"a": 7.587, "b": 13.152, "c": 7.581, "beta": 109.5}, "sites": [["Sr", "2a", 0, 0, 0], ["La", "2d", 0, 0.5, 0.5], ["La", "4g", 0, 0.333, 0], ["La", "4h", 0, 0.1651, 0.5], ["As", "4i", 0.2565, 0, 0.7462], ["As", "8j", 0.2447, 0.3294, 0.7464]], "relaxed_in": "r²SCAN+rVV10", "starting_structure": "a calculated one from the Alexandria database"}, "values": {"plasma_frequency_eV": 2.41, "rms_fermi_velocity_1e5_m_per_s": 3.29, "resistivity_times_mean_free_path_1e-16_ohm_m2": 31.0, "lowest_plasma_frequency_eV": 2.35, "highest_plasma_frequency_eV": 2.52, "resistivity_times_mean_free_path_along_best_axis_1e-16_ohm_m2": 28.0, "resistivity_times_mean_free_path_along_worst_axis_1e-16_ohm_m2": 33.5}, "ground_state": {"method": "r²SCAN+rVV10", "program": "dft", "energy_above_hull_meV_per_atom": 46, "magnetic_order": "none"}, "notes_on_the_results": {"notes": ["The plasma frequency is 2.52 eV at 13° from [10−1], 2.36 at 13° from [101] and 2.35 along b, with a root mean square of 2.41. On their own k-mesh, these sums have 0.61 states per eV and atom at the Fermi level.", "The resistivity times λ is 28.0 × 10⁻¹⁶ Ω m² at 12° from [10−1], 32.1 at 12° from [101] and 33.5 along b, with a harmonic mean of 31.0."]}, "run_times": {"this_property": ["r²SCAN+rVV10 single point with band energies, 5 runs (12 atoms, 135 k-points): from 19 s (bands at 68 k-points) to 34 s (bands at 464 k-points) on 16 vCPUs (AMD EPYC), summing to 2.4 min.", "BoltzTraP2, band interpolation and Boltzmann transport, 3 runs (12 atoms, 6 bands): from 3 s (68 irreducible k-points) to 4 s (464 irreducible k-points) on 4 vCPUs (AMD EPYC), summing to 10 s.", "Together these used 40 vCPU-minutes."]}}